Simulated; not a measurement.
{"formula": "Sr2Ca2Sb2O", "space_group": "I4/mmm", "property": "phonon spectrum", "method": {"name": "harmonic phonons by finite displacements in r²SCAN+rVV10", "program": "The DFT code for the forces and phonopy 4.13 for the interpolation, with our own scripts for the force constants and sums", "known_error": "In our tests of r²SCAN on insulators without moments, the highest optical frequency at Γ, without any longitudinal shift, was typically 1.3% from the measured one (91 crystals) and the entropy at 298 K 1.2% (62), with nine in ten within about 6 and 4%, but one soft polar mode was 30% too low."}, "notes": ["The force constants are from frozen waves at 4 distinct wavevectors, on a superlattice that is at least 9 Å across.", "The LO–TO splitting is from Born charges and ε∞ found by perturbation theory with r²SCAN.", "The optical frequencies at Γ are without the shift of the longitudinal modes.", "On a superlattice under 10 Å across the displacements may be off by 5% or more, since it has few of the long waves on which they rest.", "The sums over the modes are given whether or not the crystal survives to each temperature, and leave out anharmonicity and thermal expansion.", "An instability between the calculated wavevectors could be missed, as could a weak one to a uniform strain.", "The Debye temperature is that of a Debye spectrum with the same mean frequency, and can lie far from the usual one, which rests on the sound waves.", "The dispersion's lines are in the reciprocal axes of the conventional cell, and run from Γ up to the wave that doubles the primitive cell. A point with * is interpolated, which is least sure for the lowest branches, and can make a real mode imaginary. At ζ = 0 the longitudinal modes have their shift for that direction. On a superlattice under 10 Å across, a low mode with * can be off by half or more, as one was in our test of HfVGe.", "Wavevectors q are in the reciprocal axes of the conventional cell.", "The values leave out spin–orbit coupling.", "The remaining notes are on the crystal's structure and ground state.", "Without spin–orbit coupling, a narrow gap in r²SCAN+rVV10 of a compound of Sb, Te, Hg or Tl can be too wide as well as too narrow.", "With spin–orbit coupling a gap in r²SCAN+rVV10 is usually too narrow, so it needn't be nearer the real one than the gap without."], "values": {"has_imaginary_modes": false, "highest_frequency_cm-1": 389, "optical_frequencies_at_gamma_cm-1": [74, 74, 99, 116, 116, 118, 122, 126, 126, 138, 138, 156, 161, 238, 238, 299, 300, 300], "highest_longitudinal_frequency_at_gamma_cm-1": 350, "frequencies_at_zone_boundary_cm-1": {"q = (0, 0, 1)": [37, 37, 64, 64, 80, 85, 115, 121, 121, 122, 122, 138, 138, 153, 155, 161, 239, 239, 300, 300, 333], "q = (1/2, 0, 1/2)": [77, 81, 92, 94, 95, 96, 99, 102, 105, 117, 126, 132, 161, 190, 194, 196, 205, 238, 249, 300, 389], "q = (1/2, 1/2, 0)": [79, 79, 86, 87, 93, 94, 110, 112, 114, 115, 117, 125, 131, 147, 183, 185, 224, 260, 309, 364, 365]}, "dispersion_cm-1": {"(ζ, 0, 0)": {"ζ = 0": [0, 0, 0, 74, 74, 99, 116, 118, 122, 123, 126, 126, 138, 156, 161, 161, 238, 240, 299, 300, 350], "ζ = 1/4*": [48, 55, 75, 76, 83, 102, 111, 113, 113, 117, 119, 138, 155, 160, 176, 181, 226, 243, 275, 300, 371], "ζ = 1/2*": [75, 87, 89, 93, 95, 96, 99, 102, 106, 118, 123, 133, 162, 190, 194, 196, 205, 238, 249, 300, 389], "ζ = 3/4*": [62, 65, 68, 76, 87, 95, 102, 115, 115, 116, 128, 137, 154, 159, 176, 177, 227, 242, 285, 300, 358], "ζ = 1": [37, 37, 64, 64, 80, 85, 115, 121, 121, 122, 122, 138, 138, 153, 155, 161, 239, 239, 300, 300, 333]}, "(ζ, ζ, 0)": {"ζ = 0": [0, 0, 0, 74, 74, 99, 116, 118, 122, 123, 126, 126, 138, 156, 161, 161, 238, 240, 299, 300, 350], "ζ = 1/8*": [32, 34, 61, 75, 78, 107, 107, 117, 117, 121, 122, 136, 138, 160, 167, 175, 227, 247, 286, 309, 356], "ζ = 1/4*": [58, 62, 85, 86, 96, 102, 107, 112, 115, 117, 118, 128, 137, 170, 176, 196, 216, 257, 268, 331, 365], "ζ = 3/8*": [74, 79, 88, 89, 92, 101, 103, 115, 115, 116, 117, 126, 132, 160, 181, 182, 232, 249, 295, 354, 367], "ζ = 1/2": [79, 79, 86, 87, 93, 94, 110, 112, 114, 115, 117, 125, 131, 147, 183, 185, 224, 260, 309, 364, 365]}, "(0, 0, ζ)": {"ζ = 0": [0, 0, 0, 74, 74, 116, 116, 118, 122, 126, 126, 138, 138, 141, 161, 161, 238, 238, 300, 300, 335], "ζ = 1/4*": [13, 13, 23, 73, 73, 117, 117, 117, 119, 126, 126, 138, 138, 143, 161, 161, 238, 238, 300, 300, 335], "ζ = 1/2*": [24, 24, 44, 70, 70, 110, 117, 118, 118, 125, 125, 138, 138, 147, 159, 161, 238, 238, 300, 300, 334], "ζ = 3/4*": [33, 33, 64, 66, 66, 98, 115, 120, 120, 123, 123, 138, 138, 151, 157, 161, 239, 239, 300, 300, 333], "ζ = 1": [37, 37, 64, 64, 80, 85, 115, 121, 121, 122, 122, 138, 138, 153, 155, 161, 239, 239, 300, 300, 333]}}, "density_of_states": {"bin_width_cm-1": 20, "percent_of_modes": [0, 1, 2, 9, 15, 20, 12, 4, 8, 6, 2, 4, 5, 2, 1, 3, 1, 2, 3, 1]}, "mean_frequency_cm-1": 157, "mean_frequency_by_element_cm-1": {"Sr": 107, "Ca": 193, "Sb": 103, "O": 293}, "debye_temperature_of_the_mean_frequency_K": 301, "widest_gap_cm-1": 0, "zero_point_energy_meV_per_atom": 29.2, "vibrational_free_energy_meV_per_atom": {"50 K": 29, "100 K": 24, "200 K": 3, "298 K": -29, "600 K": -170, "1000 K": -417}, "vibrational_entropy_J_per_K_mol_atoms": {"50 K": 4.1, "100 K": 13.0, "200 K": 26.7, "298 K": 35.8, "600 K": 52.7, "1000 K": 65.3}, "isochoric_heat_capacity_J_per_K_mol_atoms": {"50 K": 8.7, "100 K": 16.8, "200 K": 22.0, "298 K": 23.5, "600 K": 24.6, "1000 K": 24.8}, "isochoric_specific_heat_at_298_K_J_per_g_K": 0.32, "mean_on_site_force_constant_N_per_m": {"Sr": 65, "Ca": 96, "Sb": 83, "O": 87}, "rms_displacement_along_one_axis_at_298_K_Å": {"Sr": 0.1, "Ca": 0.09, "Sb": 0.088, "O": 0.101}, "rms_displacement_along_one_axis_at_0_K_Å": {"Sr": 0.045, "Ca": 0.05, "Sb": 0.038, "O": 0.064}, "rms_displacement_by_axis_at_298_K_Å": {"Sr": {"c": 0.102, "perpendicular to c": 0.098}, "Ca": {"c": 0.097, "perpendicular to c": 0.087}, "Sb": {"c": 0.087, "perpendicular to c": 0.088}, "O": {"c": 0.129, "perpendicular to c": 0.084}}}, "structure": {"cell": {"a": 4.767, "c": 16.871}, "sites": [["Sr", "4e", 0, 0, 0.1654], ["Ca", "4c", 0, 0.5, 0], ["Sb", "4e", 0, 0, 0.3664], ["O", "2a", 0, 0, 0]], "relaxed_in": "r²SCAN+rVV10", "starting_structure": "a calculated one, made by putting other elements into a structure from the Materials Project or the Crystallography Open Database and relaxing it with the learned potential PET-OMat"}, "ground_state": {"method": "r²SCAN+rVV10", "program": "dft", "energy_above_hull_meV_per_atom": 0, "magnetic_order": "none"}, "notes_on_the_results": {"notes": ["The zone's boundary is listed only where a wave doubles the cell. The softest mode there has 52% of its kinetic energy on Sb, 28% on Sr and 17% on Ca, and moves the atoms mostly perpendicular to c.", "The spectrum has no gap wider than 6 cm⁻¹."]}, "run_times": {"this_property": ["r²SCAN+rVV10 single point (7 atoms, 200 k-points): 12 s on 4 vCPUs (AMD EPYC).", "r²SCAN+rVV10 single point, 24 runs: from 10 s (7 atoms, 200 k-points) to 23 s (14 atoms, 100 k-points) on 16 vCPUs (AMD EPYC), summing to 6.5 min.", "r²SCAN DFPT permittivity and Born charges with their ground state (7 atoms, 147 k-points, 1,176-point k-mesh for the density and further k-points of its own for the field's response): 1.7 min on 16 vCPUs (Intel Xeon).", "phonopy, phonon spectrum and thermal properties from given force constants (7 atoms): 2 s on 4 vCPUs (AMD EPYC).", "phonopy, phonon density of states from given force constants (7 atoms): 2 s on 4 vCPUs (AMD EPYC).", "phonopy, phonon dispersion from given force constants (7 atoms): 2 s on 4 vCPUs (AMD EPYC).", "Together these used 2.2 vCPU-hours."]}}